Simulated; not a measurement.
{"formula": "TlFeCrF6", "space_group": "Cc", "property": "magnetic ground state among collinear orders", "method": {"name": "r²SCAN+U (U = 2.5 eV on Fe and 1 eV on Cr)", "program": "dft", "known_error": "On oxides and halides with a U in our tests, it told rightly whether a magnet has a net moment or is an antiferromagnet in 158 of 184, missed measured ordered moments by 0.3 μB on average, and gave an order to 10 of 11 that really have none. Its competing phases and elements may have used any of our builds. Put on one zero, their energies agreed within 0.13 meV per atom in nine of ten, but about one magnetic run in fifty ended in another state."}, "notes": ["The moments are spins alone, and a site's is that within a sphere whose radius is about 0.4 of its atom's shortest bond.", "A label such as F5 counts that element's sites, in the structure's order.", "The values with spin–orbit coupling rest on a further run, with no atom moved and the spins started along c. All the others leave it out.", "The crystal's structure is within 0.1 Å of space group P-31c.", "In our tests on five chlorides and bromides, the gap in r²SCAN with a U was up to 1.5 eV too narrow. We have tested no fluoride, whose gap may be several eV too narrow.", "With a U, an order of the d orbitals can distort a crystal far more than it really does."], "caution": "Some of these results are doubtful; see the notes after them.", "structure": {"cell": {"a": 5.401, "b": 9.276, "c": 11.969, "beta": 90.18}, "sites": [["Tl", "4a", 0, 0.0001, 0], ["Fe", "4a", 0.0011, 0.3322, 0.25], ["Cr", "4a", 0.0016, 0.3331, 0.7498], ["F", "4a", 0.1282, 0.486, 0.8405], ["F", "4a", 0.1695, 0.1898, 0.8373], ["F", "4a", 0.2046, 0.1831, 0.3379], ["F", "4a", 0.2924, 0.3207, 0.6595], ["F", "4a", 0.3301, 0.3067, 0.1602], ["F", "4a", 0.3719, 0.0087, 0.1633]], "relaxed_in": "r²SCAN+U (U = 2.5 eV on Fe and 1 eV on Cr)", "starting_structure": "a calculated one from the Alexandria database"}, "values": {"magnetic_order": "ferromagnetic", "kind_of_order_is_decided_in_this_method": false, "net_moment_μB_per_formula_unit": 7.0, "magnetisation_T": 0.54, "site_moments_μB": {"Fe": 3.49, "Cr": 2.41, "F5": 0.04, "F2": 0.04, "F4": 0.04, "F3": 0.04, "F6": 0.04, "F1": 0.04}, "with_spin_orbit": {"sizes_of_spin_moments_μB": {"Fe": 3.49, "Cr": 2.41}, "net_spin_moment_μB_per_formula_unit": 7.0}, "without_it_on_the_same_k_points": {"sizes_of_spin_moments_μB": {"Fe": 3.49, "Cr": 2.41}, "net_spin_moment_μB_per_formula_unit": 7.0}, "list_of_orders": [{"order": "parallel spins", "energy_meV_per_magnetic_atom": 0}, {"order": "spins opposed in none of the Cr–Fe pairs at 3.11 Å and all at 5.98 Å", "energy_meV_per_magnetic_atom": 0.0}, {"order": "spins opposed in half of the Cr–Fe pairs at 3.11 Å and half at 5.98 Å", "energy_meV_per_magnetic_atom": 1.7}, {"order": "spins opposed in 1/3 of the Cr–Fe pairs at 3.11 Å and none at 5.98 Å", "energy_meV_per_magnetic_atom": 2.0}, {"order": "Cr opposed to Fe (spins opposed in all of the Cr–Fe pairs at 3.11 Å and all at 5.98 Å)", "energy_meV_per_magnetic_atom": 6.7}]}, "ground_state": {"method": "r²SCAN+U", "program": "dft", "energy_above_hull_meV_per_atom": 30}, "notes_on_the_results": {"notes": ["By their coarse meshes of k-points, the list's energies can be several meV off.", "The crystal's relaxation began in space group P-31c with 18 atoms in the primitive cell, and didn't keep that symmetry.", "The magnetic order is undecided, since the lowest states are too close to rank with confidence. One of them has opposed spins and no net moment, and the values are for another.", "This is the lowest state found from 15 collinear starts. The list's distances and energies, per Fe or Cr atom, are from rougher runs with fewer k-points, on the structure relaxed from parallel spins. With the full k-points, and relaxed only where that promised a gain, the best other state lies within 0.1 meV per Fe or Cr atom of it. In the rougher runs, an opposed order at +2.0 meV per Fe or Cr atom has a gap in r²SCAN+U that is 0.08 eV wider than parallel spins'. The list leaves out further states, from +2.0 up.", "The electrons with a U may settle in several states, and this is the lowest that a search found in this cell. The orbitals with a U have less symmetry than the starting structure, and the atoms were free to follow."]}}